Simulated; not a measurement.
{"formula": "InCr2Se4", "space_group": "Fd-3m", "property": "surface energy and work function", "of": {"face": "(3 1 1)", "terminations": ["Cr (out of 3 Cr), with 2 Se at 0.96 Å beneath it as cut", "Se, with Se at 0.28 Å, In at 0.46 Å, 2 Cr (out of 3 Cr) at 0.87 Å and In at 1.28 Å beneath it as cut"]}, "method": {"name": "r²SCAN on a slab", "program": "dft", "known_error": "In our r²SCAN tests on four faces of Fe and Ni, work functions were 0.25 to 1.0 eV too low, and Fe's mean surface energy matched measurement; other magnets' are untested."}, "notes": ["The slab was started in the crystal's magnetic order, and no other was tried at the face.", "The surface stress is rough: in our test on one face of a metal, it went from 0.8 to 1.9 N/m with the mesh and the thickness.", "The moments are sizes, for each element's outermost atoms, however deep those lie. Each is within a sphere whose radius is about 0.4 of its atom's shortest bond, so a change in that bond at the face changes the value by that alone.", "The cut isn't flat, but goes round some atoms.", "The cut breaks 7.1 Cr–Se (2.59 Å) and 4.0 In–Se (2.63 Å) bonds per nm², for the two new faces together.", "The slab's two sides differ, so its energy and stress are their means, and any pair of numbers is in the order of the terminations.", "The slab is bare and stoichiometric. A learned potential (PET-OMat) chose its cut and starting positions, from which r²SCAN relaxed it, with its middle held. A reconstruction may have been missed, and no other thickness was tried.", "The remaining notes are on the crystal's structure and ground state.", "Without a U, r²SCAN can turn an insulating sulfide or selenide with moments into a metal, as r²SCAN did GaV₄S₈ in our tests, though most such metals had no gap in HSE06 either.", "r²SCAN can give a metal moments that are too large, or that the real one lacks, and can choose the wrong order."], "caution": "Some of these results are doubtful; see the notes after them.", "values": {"mean_surface_energy_J_per_m2": 0.47, "work_function_eV": [4.47, 4.65], "mean_tensile_surface_stress_averaged_over_directions_N_per_m": 1.2, "outer_atoms_move_out_from_slab_middle_A": [{"Cr": -0.7}, {"Se": 0.02}], "moment_within_spheres_of_topmost_atoms_μB": [{"Cr": 3.17}, {"Cr": 3.25}], "their_moment_within_spheres_in_the_crystal_μB": [{"Cr": 3.25}, {"Cr": 3.25}]}, "structure": {"origin_choice": 2, "cell": {"a": 10.925}, "sites": [["In", "8a", 0.125, 0.125, 0.125], ["Cr", "16d", 0.5, 0.5, 0.5], ["Se", "32e", 0.2641, 0.2641, 0.2641]], "relaxed_in": "r²SCAN", "starting_structure": "a calculated one from the Open Quantum Materials Database", "slab": {"atoms": 56, "thickness_A": 13.2, "surface_cell": {"a": 7.72, "b": 13.38, "gamma": 106.8}}}, "ground_state": {"method": "r²SCAN", "program": "dft", "energy_above_hull_meV_per_atom": 12, "magnetic_order": "ferromagnetic"}, "notes_on_the_results": {"notes": ["Relaxing moves In atoms by up to 1.1 Å, so the values are of a face that has rearranged, and may no longer end as it was cut."]}, "run_times": {"this_property": ["The learned potential PET-OMat, first guess at the structure, which DFT may not use (14 atoms): 6 s on 4 vCPUs (AMD EPYC).", "The learned potential PET-OMat, screening and relaxations of candidate slabs, 3 runs (at most 96 atoms): from 64 s (1 face) to 3.3 min (7 faces) on 16 vCPUs, summing to 5.6 min.", "r²SCAN relaxation in a fixed cell, 5 runs (spin-polarised, cell with vacuum): from 37 s (28 atoms, 25 k-points, 5 steps) to 16 min (56 atoms, 15 k-points, 7 steps) on 16 vCPUs, summing to 27 min.", "r²SCAN single point, 10 runs (spin-polarised): from 41 s (14 atoms, 539 k-points) to 6.5 min (56 atoms, 49 k-points, cell with vacuum) on 16 vCPUs, summing to 31 min.", "Together these used 17 vCPU-hours.", "These runs were for 5 cuts of its faces together."]}}